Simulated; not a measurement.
{"formula": "CaZnSn", "space_group": "P6_3mc", "property": "surface energy and work function", "of": {"face": "(1 0 -1 0)", "terminations": ["2 Ca, with ZnSn at 1.34 Å beneath it as cut", "ZnSn, with ZnSn at 1.34 Å beneath it as cut"]}, "method": {"name": "r²SCAN on a slab", "program": "dft", "known_error": "In our r²SCAN tests, work functions were 0.2 eV too low on average and up to 0.7 (37 faces of 16 crystals), and five elements' mean surface energies within 21% of measurement; compounds' are untested."}, "notes": ["The surface stress is rough: in our test on one face of a metal, it went from 0.8 to 1.9 N/m with the mesh and the thickness.", "The cut breaks 17.0 Ca–Sn (3.16 to 3.42 Å), 17.0 Ca–Zn (3.04 to 3.57 Å) and 5.7 Zn–Sn (2.77 Å) bonds per nm², for the two new faces together.", "The slab's two sides differ, so its energy and stress are their means, and any pair of numbers is in the order of the terminations.", "The slab is bare and stoichiometric. A learned potential (PET-OMat) chose its cut and starting positions, from which r²SCAN relaxed it, with its middle held. A reconstruction may have been missed, and no other thickness was tried.", "The values leave out spin–orbit coupling."], "structure": {"cell": {"a": 4.644, "c": 7.579}, "sites": [["Ca", "2a", 0, 0, 0], ["Zn", "2b", "1/3", "2/3", 0.1882], ["Sn", "2b", "1/3", "2/3", 0.7802]], "relaxed_in": "r²SCAN", "starting_structure": "a measured one from the Crystallography Open Database", "slab": {"atoms": 24, "thickness_A": 16.1, "surface_cell": {"a": 4.64, "b": 7.58, "gamma": 90.0}}}, "values": {"mean_surface_energy_J_per_m2": 1.15, "work_function_eV": [2.28, 4.61], "mean_tensile_surface_stress_averaged_over_directions_N_per_m": 0.3, "outer_atoms_move_out_from_slab_middle_A": [{"Ca": {"least": -0.33, "greatest": -0.08}}, {"Zn": -0.24, "Sn": -0.06}]}, "ground_state": {"method": "r²SCAN", "program": "dft", "energy_above_hull_meV_per_atom": 0, "magnetic_order": "none"}, "notes_on_the_results": {"notes": ["Another cut of this face gives 1.04 J/m²."]}, "run_times": {"this_property": ["The learned potential PET-OMat, first guess at the structure, which DFT may not use (6 atoms): 9 s on 4 vCPUs (Intel Xeon).", "The learned potential PET-OMat, screening and relaxations of candidate slabs, 3 runs (at most 112 atoms): from 40 s (1 face) to 3.3 min (12 faces) on 16 vCPUs, summing to 5.1 min.", "r²SCAN relaxation in a fixed cell, 5 runs (cell with vacuum): from 16 s (12 atoms, 64 k-points, 5 steps) to 4.3 min (60 atoms, 16 k-points, 7 steps) on 16 vCPUs (AMD EPYC), summing to 8.1 min.", "r²SCAN single point, 4 runs: from 13 s (6 atoms, 1,296 k-points) to 82 s (6 atoms, 1,632 k-points) on 4 vCPUs (AMD EPYC), summing to 3.3 min.", "r²SCAN single point, 5 runs: from 51 s (12 atoms, 720 k-points) to 3.4 min (60 atoms, 30 k-points, cell with vacuum) on 16 vCPUs (AMD EPYC), summing to 7.7 min.", "Together these used 5.8 vCPU-hours.", "These runs were for 5 cuts of its faces together."]}}